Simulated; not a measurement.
{"material": "amorphous Ta₆₉Zr₃₁ oxide", "family": "optical oxide films and glasses", "design": {"base": "Ta", "second": "Zr", "second_percent": 31, "third": null, "third_percent": 0, "fourth": null, "fourth_percent": 0}, "nominal_atomic_percent": {"O": 70.1, "Ta": 20.63, "Zr": 9.27}, "method": "One cell of this glass, which learned potentials quenched from the melt and DFT then relaxed. One cell's values scatter about the glass's. Springs kept the hot anions from pairing. So fast a quench leaves more disorder than a real glass has, and the composition may really crystallise or unmix. VASP then calculated the cells in r²SCAN+rVV10 at one k-point, without spin. A cell counts as relaxed if no force is over 0.15 eV/Å. A learned potential proposes how the ions follow a strain or a field, and directions in which it slides are pinned. That can leave one cell's modulus a fifth too high. The moduli are Voigt's averages, an upper bound. Neighbours are counted within 1.32 times the cation's usual distance to its three nearest anions, and their means are over the cations. The mean bond length averages each kind of bond's median. The formation energy is from the elements' crystals and molecules, whose runs had their own cutoff and k-meshes, with no correction. The electrons' responses are plain r²SCAN's. The spectrum is of independent electrons on a finer mesh, with the empty bands raised by HSE06's shift. Tauc's line is fitted where α is 30,000 to 200,000 per cm, and no gap is given where it ends well below the cells' lowest transitions. The index is at 633 nm, from ε∞ in a finite field, with that spectrum's dispersion.", "check_against_measurements": {"summary": "Against measurements on dense films and bulk glasses of oxides and oxynitrides, this method's mean error, and its root-mean-square error in a change, were: density 1% low and 5% (45 cases); Young's modulus 18% low and 21% (29 cases); index 1% high and 3% (34 cases); dielectric constant κ 3% low and 37% (76 cases); Tauc gap 13% low and 23% (31 cases, and 1 with no value). Over amorphous materials of all sorts, they were 1% high and 2% for 50 bond lengths, and 1% high and 13% for 53 coordination numbers. No formation energy or thermal conductivity was compared.", "properties": {"density": {"bar": "met", "least_change_taken_as_resolved": "12%"}, "Young's modulus": {"bar": "missed, with an error in a change of 21% (23% among films), against a bar of 11% and 64% for predicting no change", "least_change_taken_as_resolved": "26%"}, "refractive index": {"bar": "missed, with an error in a change of 4.1% among films, against a bar of 3.5% and 19% for predicting no change", "least_change_taken_as_resolved": "7%"}, "dielectric constant κ": {"bar": "missed, with an error in a change of 37% (45% among films), against a bar of 15% and 90% for predicting no change", "least_change_taken_as_resolved": "57%"}, "Tauc gap": {"bar": "missed, with an error in a change of 23%, against a bar of 9% and 39% for predicting no change", "least_change_taken_as_resolved": "26%"}, "mean bond length": {"bar": "missed, with an error in a change of 2.7% among films, against a bar of 2% and 22% for predicting no change", "least_change_taken_as_resolved": "4%"}, "mean coordination number": {"bar": "missed, with an error in a change of 13% (15% among films), against a bar of 10% and 69% for predicting no change", "least_change_taken_as_resolved": "17%"}}}, "known_limit": "In the comparison with measurements, five of nine films with much La or Zr had a calculated κ of 1.6 to 1.8 times the measured one, though two of LaLuO₃ had a third too little. So a rise in κ that comes from adding either may not be real.", "atoms_in_the_cell": {"O": 68, "Ta": 20, "Zr": 9}, "density_g_per_cm3": 7.256, "youngs_modulus_gpa": 121.466, "mean_coordination": 6.138, "mean_bond_length_angstrom": 2.027, "formation_energy_ev_per_atom": -3.226, "static_dielectric_constant": 19.971, "refractive_index": 2.153, "tauc_gap_ev": 4.788, "bulk_modulus_gpa": 101.703, "shear_modulus_gpa": 46.684, "electronic_dielectric_constant": 4.453, "hse06_gap_between_levels_at_gamma_ev": 4.578, "failures": [], "structure_from_the_learned_potential": {"cubic_cell_side_angstrom": 10.859, "positions_angstrom": {"O": [[3.365, 5.6, 1.835], [6.486, 9.584, 2.64], [2.236, 4.519, 7.655], [7.064, 3.934, 6.646], [9.09, 4.967, 8.254], [9.796, 9.483, 1.767], [10.71, 8.342, 10.703], [2.328, 0.325, 2.317], [8.249, 1.094, 7.551], [4.119, 1.748, 0.423], [10.742, 3.017, 7.488], [6.488, 4.81, 3.922], [7.592, 8.142, 1.009], [6.268, 7.752, 4.814], [4.32, 3.689, 6.447], [9.217, 4.336, 3.659], [6.215, 2.202, 4.811], [1.451, 1.107, 7.09], [10.159, 0.33, 5.889], [1.969, 3.389, 1.215], [9.053, 8.677, 6.947], [10.734, 6.758, 7.804], [0.051, 7.709, 5.142], [1.397, 5.125, 3.565], [0.106, 2.148, 3.88], [0.347, 4.493, 9.731], [1.492, 8.524, 8.676], [3.767, 8.778, 4.206], [10.672, 1.247, 0.979], [4.342, 1.085, 6.908], [6.638, 0.969, 1.296], [2.171, 2.721, 5.58], [6.578, 10.164, 6.895], [8.64, 6.001, 5.666], [9.143, 2.831, 5.836], [5.676, 6.686, 2.267], [3.676, 7.63, 9.834], [5.911, 9.005, 9.412], [5.572, 3.84, 1.377], [7.897, 10.512, 4.626], [7.16, 7.054, 8.166], [1.554, 6.366, 0.071], [5.011, 6.145, 7.043], [4.455, 3.111, 8.968], [3.869, 3.589, 3.768], [6.907, 3.342, 8.995], [0.028, 6.617, 2.176], [8.995, 6.167, 0.004], [8.443, 10.479, 10.56], [3.414, 10.383, 8.788], [0.483, 5.051, 5.827], [1.541, 10.251, 10.64], [2.57, 6.937, 6.187], [4.596, 9.872, 1.025], [10.534, 10.643, 9.006], [8.707, 7.175, 3.131], [8.086, 2.169, 3.348], [1.962, 1.622, 9.403], [2.429, 8.493, 1.584], [5.397, 5.556, 9.396], [10.529, 4.246, 1.288], [4.581, 8.562, 7.209], [4.092, 5.978, 4.484], [1.518, 9.701, 6.577], [9.295, 2.685, 9.508], [4.613, 0.463, 3.695], [5.97, 0.636, 9.542], [8.273, 3.313, 0.849]], "Ta": [[10.252, 10.425, 0.116], [1.081, 7.944, 6.675], [9.399, 4.334, 10.585], [7.691, 3.631, 4.694], [0.142, 1.96, 5.738], [4.485, 7.568, 5.468], [1.555, 5.174, 1.596], [3.501, 9.788, 2.488], [5.192, 7.321, 8.7], [6.926, 7.79, 2.995], [5.509, 4.325, 7.888], [1.98, 8.15, 10.58], [1.478, 10.585, 8.467], [4.895, 4.895, 2.712], [8.742, 6.78, 7.311], [8.403, 10.388, 6.393], [9.525, 7.629, 1.213], [0.377, 4.801, 7.908], [8.511, 2.905, 7.843], [5.161, 10.534, 8.142]], "Zr": [[4.223, 1.98, 4.989], [2.866, 2.507, 7.791], [6.659, 0.667, 3.349], [6.592, 9.932, 0.341], [10.342, 6.006, 4.16], [2.55, 4.784, 5.311], [2.215, 1.495, 0.591], [5.883, 2.413, 10.793], [9.752, 2.642, 2.3]]}}, "structure_relaxed_by_dft": {"cubic_cell_side_angstrom": 10.815, "positions_angstrom": {"O": [[3.343, 5.592, 1.811], [6.022, 9.524, 2.628], [2.249, 4.495, 7.667], [7.044, 3.862, 6.634], [9.058, 4.921, 8.224], [9.796, 9.474, 1.797], [10.669, 8.316, 10.675], [2.397, 0.272, 2.301], [8.226, 1.033, 7.467], [4.132, 1.835, 0.444], [10.709, 2.98, 7.485], [6.442, 4.759, 3.928], [7.557, 8.251, 1.115], [6.263, 7.716, 4.875], [4.305, 3.69, 6.403], [9.178, 4.312, 3.626], [6.211, 2.153, 4.798], [1.44, 1.09, 7.039], [10.076, 0.315, 5.782], [1.917, 3.344, 1.238], [8.993, 8.636, 6.914], [10.68, 6.73, 7.811], [0.01, 7.668, 5.152], [1.385, 5.097, 3.56], [0.157, 2.169, 3.857], [0.311, 4.48, 9.728], [1.505, 8.48, 8.642], [3.772, 8.764, 4.205], [10.658, 1.251, 0.976], [4.322, 1.086, 6.87], [6.613, 0.956, 1.314], [2.168, 2.72, 5.567], [6.515, 10.181, 6.729], [8.577, 5.911, 5.637], [9.141, 2.828, 5.819], [5.695, 6.682, 2.309], [3.673, 7.612, 9.812], [5.945, 8.965, 9.324], [5.587, 3.885, 1.36], [7.87, 10.218, 4.433], [7.137, 6.98, 8.136], [1.536, 6.342, 0.07], [4.956, 6.108, 7.044], [4.471, 3.079, 8.919], [3.843, 3.585, 3.743], [6.929, 3.365, 8.997], [0.033, 6.604, 2.183], [8.891, 6.181, 0.035], [8.4, 10.464, 10.538], [3.418, 10.367, 8.762], [0.474, 5.019, 5.833], [1.538, 10.204, 10.618], [2.558, 6.902, 6.176], [4.478, 9.938, 0.761], [10.49, 10.577, 8.954], [8.666, 7.188, 3.145], [8.104, 2.113, 3.364], [1.945, 1.607, 9.365], [2.533, 8.419, 1.608], [5.394, 5.518, 9.394], [10.436, 4.262, 1.27], [4.561, 8.55, 7.198], [4.071, 5.974, 4.456], [1.517, 9.664, 6.542], [9.285, 2.635, 9.494], [4.586, 0.516, 3.647], [5.96, 0.653, 9.474], [8.203, 3.284, 0.851]], "Ta": [[10.202, 10.392, 0.125], [1.067, 7.912, 6.673], [9.292, 4.331, 10.52], [7.667, 3.604, 4.68], [0.157, 1.95, 5.711], [4.454, 7.565, 5.461], [1.525, 5.143, 1.585], [3.666, 9.763, 2.423], [5.174, 7.272, 8.685], [6.873, 7.846, 3.045], [5.503, 4.307, 7.858], [1.992, 8.139, 10.592], [1.474, 10.527, 8.432], [4.866, 4.902, 2.706], [8.713, 6.716, 7.274], [8.36, 10.289, 6.256], [9.478, 7.619, 1.245], [0.39, 4.774, 7.903], [8.5, 2.83, 7.821], [5.15, 10.489, 8.075]], "Zr": [[4.19, 1.981, 4.958], [2.869, 2.486, 7.769], [6.64, 0.643, 3.343], [6.504, 9.92, 0.295], [10.285, 5.979, 4.149], [2.556, 4.784, 5.295], [2.247, 1.462, 0.602], [5.92, 2.439, 10.769], [9.743, 2.632, 2.284]]}}, "run_times": ["melt and quench on the learned potential PET-MAD-S 1.6 (with VASP's single points, to correct its pressure), 6 runs (97 atoms): 3,259 to 3,653 s each on 4 vCPUs (Intel Xeon).", "r²SCAN+rVV10 relaxation in VASP, 6 runs (97 atoms): 296 to 1,214 s each on 16 vCPUs (AMD EPYC, Intel Xeon).", "r²SCAN response to a field in VASP, 4 runs (97 atoms): 1,213 to 2,815 s each on 16 vCPUs (AMD EPYC, Intel Xeon).", "r²SCAN+rVV10 force constants in VASP, 4 runs (97 atoms): 425 to 688 s each on 16 vCPUs (AMD EPYC).", "r²SCAN+rVV10 elastic constants in VASP, 5 runs (97 atoms): 738 to 1,542 s each on 16 vCPUs (AMD EPYC, Intel Xeon).", "HSE06 levels in VASP, 4 runs (97 atoms): 247 to 418 s each on 16 vCPUs (AMD EPYC, Intel Xeon).", "r²SCAN optical spectrum in VASP, 4 runs (97 atoms): 577 to 1,033 s each on 16 vCPUs (AMD EPYC, Intel Xeon).", "r²SCAN+rVV10 elastic constants in VASP, with no result: 1,366 s on 16 vCPUs (AMD EPYC)."]}